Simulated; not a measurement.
{"formula": "KCoCrSe3", "space_group": "P2_1/m", "property": "magnetic ground state among collinear orders", "method": {"name": "r²SCAN", "program": "dft", "known_error": "On insulators without a U in our tests, it told rightly whether a magnet has a net moment or is an antiferromagnet in 124 of 135, missed measured ordered moments by 0.4 μB on average, and gave an order to 9 of 22 that really have none. Its competing phases and elements may have used any of our builds. Put on one zero, their energies agreed within 0.13 meV per atom in nine of ten, but about one magnetic run in fifty ended in another state."}, "notes": ["The moments are spins alone, and a site's is that within a sphere whose radius is about 0.4 of its atom's shortest bond.", "A label such as Se1 counts that element's sites, in the structure's order.", "r²SCAN's large moments can open a gap in a chalcogenide or pnictide of Fe, Co or Ni that is really a metal, as FeSe is, though a real gap may also be over twice as wide."], "caution": "Some of these results are doubtful; see the notes after them.", "values": {"magnetic_order": "antiferromagnetic", "kind_of_order_is_decided_in_this_method": true, "net_moment_μB_per_formula_unit": 0.0, "site_moments_μB": {"Co": [2.16, -2.16], "Cr": [2.94, -2.94], "Se1": [0.11, -0.11], "Se2": [0.15, -0.15], "Se3": [0.07, -0.07]}, "list_of_orders": [{"order": "the ground state's order (spins opposed in all of the Co–Co pairs at 2.72 Å, all of the Co–Cr pairs at 3.22 Å, none of the Cr–Cr pairs at 3.69 Å and none of the Co–Cr pairs at 7.15 Å)", "energy_meV_per_magnetic_atom": -103}, {"order": "spins opposed in all of the Co–Co pairs at 2.72 Å, all of the Co–Cr pairs at 3.22 Å, none of the Cr–Cr pairs at 3.69 Å and all of the Co–Cr pairs at 7.15 Å", "energy_meV_per_magnetic_atom": -103}, {"order": "spins opposed in all of the Co–Co pairs at 2.72 Å, all of the Co–Cr pairs at 3.22 Å, all of the Cr–Cr pairs at 3.69 Å and none of the Co–Cr pairs at 7.15 Å", "energy_meV_per_magnetic_atom": -83}, {"order": "Co opposed to Cr (spins opposed in none of the Co–Co pairs at 2.72 Å, all of the Co–Cr pairs at 3.22 Å, none of the Cr–Cr pairs at 3.69 Å and all of the Co–Cr pairs at 7.15 Å)", "energy_meV_per_magnetic_atom": -55}, {"order": "parallel spins", "energy_meV_per_magnetic_atom": 0}]}, "structure": {"cell": {"a": 8.58, "b": 3.831, "c": 9.462, "beta": 111.3}, "sites": [["K", "2e", 0.2173, 0.25, 0.2418], ["Co", "2e", 0.0781, 0.25, 0.6038], ["Cr", "2e", 0.6694, 0.25, 0.1414], ["Se", "2e", 0.1299, 0.25, 0.8655], ["Se", "2e", 0.5285, 0.25, 0.858], ["Se", "2e", 0.7803, 0.25, 0.449]], "relaxed_in": "r²SCAN", "starting_structure": "a calculated one from the Alexandria database"}, "ground_state": {"method": "r²SCAN", "program": "dft", "energy_above_hull_meV_per_atom": 4}, "notes_on_the_results": {"notes": ["By their coarse meshes of k-points, the list's energies can be several meV off.", "Spins are opposed in all of the Co–Co pairs at 2.72 Å and in all of the Co–Cr pairs at 3.22 Å.", "This is the lowest state found from 35 collinear starts. The list's distances and energies, per Co or Cr atom, are from rougher runs with fewer k-points, on one structure close to the final one. With the two compared states relaxed and with the full k-points, this state lies 107 meV per Co or Cr atom below parallel spins. The list leaves out further states, from −58 up. In the list, the states at −55 and 0 are metals."]}}